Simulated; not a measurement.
{"series": "Responses to fields and strains: GaN with 16 Lu on cation sites, in a cell of 48 formula units, as a film", "what_changes": "the strain", "about": "These values are gathered from the members' own records, and the series may have further members that aren't given here. A pair of members is compared in the methods that have both. The methods disagree on it if two put it in opposite orders, each by more than any stated margin, and it's otherwise too close to tell if one is within that margin. Signs are counted likewise. A percentage is null where the mean size is within the margin. Agreement between methods doesn't show that they're right.", "quantities": [{"quantity": "the wurtzite phase's static permittivity along c", "methods_and_checks": ["DFT, for one domain at 0 K, from structures that the learned potential PET-MAD proposed. Each functional has its own relaxations. Against measurements, the static permittivity of stress-free cells in r²SCAN+rVV10 had errors of +0 to +1% (2 values) in GaN."], "members": [{"member": "-3%", "r²SCAN+rVV10": 11.6, "r²SCAN": 11.68, "PBEsol": 12.21, "LDA": 11.85}, {"member": "-2%", "r²SCAN+rVV10": 11.9, "r²SCAN": 11.98, "PBEsol": 12.53, "LDA": 12.15}, {"member": "-1%", "r²SCAN+rVV10": 12.35, "r²SCAN": 12.41, "PBEsol": 12.99, "LDA": 12.59}, {"member": "0%", "r²SCAN+rVV10": 12.94, "r²SCAN": 12.98, "PBEsol": 13.62, "LDA": 13.19}, {"member": "1%", "r²SCAN+rVV10": 13.66, "r²SCAN": 13.69, "PBEsol": 14.41, "LDA": 13.96}, {"member": "2%", "r²SCAN+rVV10": 14.48, "r²SCAN": 14.49, "PBEsol": 15.33, "LDA": 14.86}, {"member": "3%", "r²SCAN+rVV10": 15.29, "r²SCAN": 15.31, "PBEsol": 16.31, "LDA": 15.8}], "agreement": {"margin": 0.05, "all methods": {"on_each_member's_sign": {"agree": 7, "disagree": 0}, "on_each_pair's_order": {"agree": 21, "disagree": 0}}, "r²SCAN against r²SCAN+rVV10": {"on_each_member's_sign": {"agree": 7, "disagree": 0}, "on_each_pair's_order": {"agree": 21, "disagree": 0}, "mean_difference": 0.0457, "mean_absolute_difference_as_percent_of_the_mean_size": 0.3, "mean_absolute_difference_in_changes_between_members_as_percent_of_their_mean_size": 2.1}, "PBEsol against r²SCAN+rVV10": {"on_each_member's_sign": {"agree": 7, "disagree": 0}, "on_each_pair's_order": {"agree": 21, "disagree": 0}, "mean_difference": 0.74, "mean_absolute_difference_as_percent_of_the_mean_size": 5.6, "mean_absolute_difference_in_changes_between_members_as_percent_of_their_mean_size": 10.1}, "LDA against r²SCAN+rVV10": {"on_each_member's_sign": {"agree": 7, "disagree": 0}, "on_each_pair's_order": {"agree": 21, "disagree": 0}, "mean_difference": 0.311, "mean_absolute_difference_as_percent_of_the_mean_size": 2.4, "mean_absolute_difference_in_changes_between_members_as_percent_of_their_mean_size": 6.4}}}, {"quantity": "the wurtzite phase's e33, in C/m²", "methods_and_checks": ["DFT, for one domain at 0 K, from structures that the learned potential PET-MAD proposed. Each functional has its own relaxations. This quantity wasn't checked against measurements in GaN."], "members": [{"member": "-3%", "r²SCAN+rVV10": 0.89, "r²SCAN": 0.81, "PBEsol": 0.83, "LDA": 0.89}, {"member": "-2%", "r²SCAN+rVV10": 1.16, "r²SCAN": 1.08, "PBEsol": 1.1, "LDA": 1.16}, {"member": "-1%", "r²SCAN+rVV10": 1.45, "r²SCAN": 1.36, "PBEsol": 1.4, "LDA": 1.47}, {"member": "0%", "r²SCAN+rVV10": 1.75, "r²SCAN": 1.66, "PBEsol": 1.71, "LDA": 1.79}, {"member": "1%", "r²SCAN+rVV10": 2.05, "r²SCAN": 1.96, "PBEsol": 2.03, "LDA": 2.12}, {"member": "2%", "r²SCAN+rVV10": 2.31, "r²SCAN": 2.23, "PBEsol": 2.32, "LDA": 2.41}, {"member": "3%", "r²SCAN+rVV10": 2.52, "r²SCAN": 2.45, "PBEsol": 2.57, "LDA": 2.66}], "agreement": {"margin": 0.015, "all methods": {"on_each_member's_sign": {"agree": 7, "disagree": 0}, "on_each_pair's_order": {"agree": 21, "disagree": 0}}, "r²SCAN against r²SCAN+rVV10": {"on_each_member's_sign": {"agree": 7, "disagree": 0}, "on_each_pair's_order": {"agree": 21, "disagree": 0}, "mean_difference": -0.0829, "mean_absolute_difference_as_percent_of_the_mean_size": 4.8, "mean_absolute_difference_in_changes_between_members_as_percent_of_their_mean_size": 1.2}, "PBEsol against r²SCAN+rVV10": {"on_each_member's_sign": {"agree": 7, "disagree": 0}, "on_each_pair's_order": {"agree": 21, "disagree": 0}, "mean_difference": -0.0243, "mean_absolute_difference_as_percent_of_the_mean_size": 2.4, "mean_absolute_difference_in_changes_between_members_as_percent_of_their_mean_size": 6.4}, "LDA against r²SCAN+rVV10": {"on_each_member's_sign": {"agree": 7, "disagree": 0}, "on_each_pair's_order": {"agree": 21, "disagree": 0}, "mean_difference": 0.0529, "mean_absolute_difference_as_percent_of_the_mean_size": 3.1, "mean_absolute_difference_in_changes_between_members_as_percent_of_their_mean_size": 8.6}}}, {"quantity": "the wurtzite phase's d33 with its plane clamped, in pm/V", "methods_and_checks": ["DFT, for one domain at 0 K, from structures that the learned potential PET-MAD proposed. Each functional has its own relaxations. This quantity wasn't checked against measurements in GaN."], "members": [{"member": "-3%", "r²SCAN+rVV10": 3.11, "r²SCAN": 2.86, "PBEsol": 3.06, "LDA": 3.08}, {"member": "-2%", "r²SCAN+rVV10": 4.38, "r²SCAN": 4.1, "PBEsol": 4.39, "LDA": 4.36}, {"member": "-1%", "r²SCAN+rVV10": 5.95, "r²SCAN": 5.61, "PBEsol": 6.04, "LDA": 5.98}, {"member": "0%", "r²SCAN+rVV10": 7.79, "r²SCAN": 7.4, "PBEsol": 8.03, "LDA": 7.93}, {"member": "1%", "r²SCAN+rVV10": 9.77, "r²SCAN": 9.35, "PBEsol": 10.29, "LDA": 10.13}, {"member": "2%", "r²SCAN+rVV10": 11.65, "r²SCAN": 11.29, "PBEsol": 12.58, "LDA": 12.29}, {"member": "3%", "r²SCAN+rVV10": 13.27, "r²SCAN": 13.0, "PBEsol": 14.63, "LDA": 14.15}], "agreement": {"margin": 0.05, "all methods": {"on_each_member's_sign": {"agree": 7, "disagree": 0}, "on_each_pair's_order": {"agree": 21, "disagree": 0}}, "r²SCAN against r²SCAN+rVV10": {"on_each_member's_sign": {"agree": 7, "disagree": 0}, "on_each_pair's_order": {"agree": 21, "disagree": 0}, "mean_difference": -0.33, "mean_absolute_difference_as_percent_of_the_mean_size": 4.1, "mean_absolute_difference_in_changes_between_members_as_percent_of_their_mean_size": 1.7}, "PBEsol against r²SCAN+rVV10": {"on_each_member's_sign": {"agree": 7, "disagree": 0}, "on_each_pair's_order": {"agree": 21, "disagree": 0}, "mean_difference": 0.443, "mean_absolute_difference_as_percent_of_the_mean_size": 5.7, "mean_absolute_difference_in_changes_between_members_as_percent_of_their_mean_size": 13.3}, "LDA against r²SCAN+rVV10": {"on_each_member's_sign": {"agree": 7, "disagree": 0}, "on_each_pair's_order": {"agree": 21, "disagree": 0}, "mean_difference": 0.286, "mean_absolute_difference_as_percent_of_the_mean_size": 3.8, "mean_absolute_difference_in_changes_between_members_as_percent_of_their_mean_size": 9.0}}}, {"quantity": "the wurtzite phase's thickness coupling kt², in %", "methods_and_checks": ["DFT, for one domain at 0 K, from structures that the learned potential PET-MAD proposed. Each functional has its own relaxations. This quantity wasn't checked against measurements in GaN."], "members": [{"member": "-3%", "r²SCAN+rVV10": 2.6, "r²SCAN": 2.2, "PBEsol": 2.3, "LDA": 2.5}, {"member": "-2%", "r²SCAN+rVV10": 4.6, "r²SCAN": 4.0, "PBEsol": 4.2, "LDA": 4.5}, {"member": "-1%", "r²SCAN+rVV10": 7.3, "r²SCAN": 6.5, "PBEsol": 6.8, "LDA": 7.3}, {"member": "0%", "r²SCAN+rVV10": 10.7, "r²SCAN": 9.7, "PBEsol": 10.2, "LDA": 10.9}, {"member": "1%", "r²SCAN+rVV10": 14.2, "r²SCAN": 13.1, "PBEsol": 14.1, "LDA": 14.8}, {"member": "2%", "r²SCAN+rVV10": 17.4, "r²SCAN": 16.4, "PBEsol": 17.7, "LDA": 18.4}, {"member": "3%", "r²SCAN+rVV10": 19.8, "r²SCAN": 19.0, "PBEsol": 20.6, "LDA": 21.2}], "agreement": {"margin": 0.15, "all methods": {"on_each_member's_sign": {"agree": 7, "disagree": 0}, "on_each_pair's_order": {"agree": 21, "disagree": 0}}, "r²SCAN against r²SCAN+rVV10": {"on_each_member's_sign": {"agree": 7, "disagree": 0}, "on_each_pair's_order": {"agree": 21, "disagree": 0}, "mean_difference": -0.814, "mean_absolute_difference_as_percent_of_the_mean_size": 7.4, "mean_absolute_difference_in_changes_between_members_as_percent_of_their_mean_size": 3.7}, "PBEsol against r²SCAN+rVV10": {"on_each_member's_sign": {"agree": 7, "disagree": 0}, "on_each_pair's_order": {"agree": 21, "disagree": 0}, "mean_difference": -0.1, "mean_absolute_difference_as_percent_of_the_mean_size": 3.8, "mean_absolute_difference_in_changes_between_members_as_percent_of_their_mean_size": 6.9}, "LDA against r²SCAN+rVV10": {"on_each_member's_sign": {"agree": 7, "disagree": 0}, "on_each_pair's_order": {"agree": 21, "disagree": 0}, "mean_difference": 0.429, "mean_absolute_difference_as_percent_of_the_mean_size": 4.4, "mean_absolute_difference_in_changes_between_members_as_percent_of_their_mean_size": 8.7}}}, {"quantity": "the wurtzite phase's C33, in GPa", "methods_and_checks": ["DFT, for one domain at 0 K, from structures that the learned potential PET-MAD proposed. Each functional has its own relaxations. Against measurements, the stiffness of stress-free cells in r²SCAN+rVV10 had errors of −2 to +5% (5 values) in GaN."], "members": [{"member": "-3%", "r²SCAN+rVV10": 285.0, "r²SCAN": 283.0, "PBEsol": 271.0, "LDA": 288.0}, {"member": "-2%", "r²SCAN+rVV10": 264.0, "r²SCAN": 262.0, "PBEsol": 251.0, "LDA": 267.0}, {"member": "-1%", "r²SCAN+rVV10": 244.0, "r²SCAN": 243.0, "PBEsol": 231.0, "LDA": 245.0}, {"member": "0%", "r²SCAN+rVV10": 225.0, "r²SCAN": 225.0, "PBEsol": 213.0, "LDA": 226.0}, {"member": "1%", "r²SCAN+rVV10": 210.0, "r²SCAN": 209.0, "PBEsol": 197.0, "LDA": 209.0}, {"member": "2%", "r²SCAN+rVV10": 198.0, "r²SCAN": 197.0, "PBEsol": 185.0, "LDA": 196.0}, {"member": "3%", "r²SCAN+rVV10": 190.0, "r²SCAN": 188.0, "PBEsol": 176.0, "LDA": 188.0}], "agreement": {"margin": 1.5, "all methods": {"on_each_member's_sign": {"agree": 7, "disagree": 0}, "on_each_pair's_order": {"agree": 21, "disagree": 0}}, "r²SCAN against r²SCAN+rVV10": {"on_each_member's_sign": {"agree": 7, "disagree": 0}, "on_each_pair's_order": {"agree": 21, "disagree": 0}, "mean_difference": -1.29, "mean_absolute_difference_as_percent_of_the_mean_size": 0.6, "mean_absolute_difference_in_changes_between_members_as_percent_of_their_mean_size": 2.0}, "PBEsol against r²SCAN+rVV10": {"on_each_member's_sign": {"agree": 7, "disagree": 0}, "on_each_pair's_order": {"agree": 21, "disagree": 0}, "mean_difference": -13.1, "mean_absolute_difference_as_percent_of_the_mean_size": 5.7, "mean_absolute_difference_in_changes_between_members_as_percent_of_their_mean_size": 1.8}, "LDA against r²SCAN+rVV10": {"on_each_member's_sign": {"agree": 7, "disagree": 0}, "on_each_pair's_order": {"agree": 21, "disagree": 0}, "mean_difference": 0.429, "mean_absolute_difference_as_percent_of_the_mean_size": 0.8, "mean_absolute_difference_in_changes_between_members_as_percent_of_their_mean_size": 6.0}}}]}